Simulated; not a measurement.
{"formula": "Bi12GeO20", "space_group": "I23", "property": "Seebeck coefficient against doping and temperature", "of": {"carriers": "electrons"}, "method": {"name": "Boltzmann equation at a constant relaxation time, on HSE06's bands with spin–orbit coupling, as our own script fitted them to its levels and r²SCAN's", "program": "The DFT code and BoltzTraP2 26.3.1"}, "notes": ["BoltzTraP2 interpolated the bands from 55 k-points that symmetry leaves distinct, and misses further points near the edges by about 3 meV.", "Each mass is that of one parabolic band with as many electrons and the same conductivity or Seebeck coefficient.", "While one sign of carrier conducts, the coefficient depends on how the relaxation time changes with energy, and not on its length. The second set of values has scattering in proportion to the density of states, which in doped crystals missed measurements by more, nearly always falling short, and sometimes had the wrong sign.", "The highest power factor is sought among the dopings of 10¹⁷ to 10²¹ per cm³ that give the coefficient the carriers' own sign, and leave the Fermi level within 0.5 eV of the gap.", "Doping only moves the Fermi level in the static crystal's bands, which is crude at 10²¹ per cm³. Phonon drag and polarons are left out, and whether the crystal can be so doped or so heated isn't calculated.", "The remaining notes are on the crystal's structure and ground state.", "With spin–orbit coupling a gap in r²SCAN is usually too narrow, so it needn't be nearer the real one than the gap without."], "caution": "Some of these results are doubtful; see the notes after them.", "values": {"net_doping_per_cm3": [1e+18, 1e+19, 1e+20, 1e+21], "seebeck_coefficient_microvolt_per_K": {"300 K": [-539, -342, -158, -42], "600 K": [-629, -431, -238, -77], "900 K": [-678, -480, -284, -104]}, "seebeck_coefficient_with_scattering_by_density_of_states_microvolt_per_K": {"300 K": [-486, -290, -116, 2], "600 K": [-577, -379, -188, -36], "900 K": [-630, -432, -237, -74]}, "conductivity_over_relaxation_time_1e18_per_ohm_m_s": {"300 K": [0.03, 0.29, 2.6, 17], "600 K": [0.022, 0.22, 2.1, 15], "900 K": [0.018, 0.18, 1.8, 13]}, "fermi_level_above_the_conduction_band_bottom_eV": {"300 K": [-0.1, -0.04, 0.03, 0.19], "600 K": [-0.27, -0.15, -0.02, 0.18], "900 K": [-0.45, -0.27, -0.08, 0.15]}, "conductivity_mass_in_electron_masses": {"300 K": [0.95, 0.96, 1.1, 1.7], "600 K": [1.3, 1.3, 1.3, 1.9], "900 K": [1.6, 1.6, 1.6, 2.1]}, "seebeck_mass_in_electron_masses": {"300 K": [1.4, 1.4, 1.4, 1.4], "600 K": [1.4, 1.4, 1.4, 1.3], "900 K": [1.4, 1.4, 1.4, 1.3]}, "highest_power_factor_over_relaxation_time_1e10_W_per_m_K2_s": {"300 K": 6.5, "600 K": 14, "900 K": 19}, "doping_at_that_power_factor_per_cm3": {"300 K": 9e+19, "600 K": 3e+20, "900 K": 4e+20}, "seebeck_coefficient_at_that_power_factor_microvolt_per_K": {"300 K": -163, "600 K": -165, "900 K": -175}, "gap_of_these_bands_eV": 3.28}, "structure": {"cell": {"a": 10.191}, "sites": [["Bi", "24f", 0.0165, 0.1762, 0.6813], ["Ge", "2a", 0, 0, 0], ["O", "8c", 0.1004, 0.1004, 0.1004], ["O", "8c", 0.3049, 0.3049, 0.3049], ["O", "24f", 0.0127, 0.3663, 0.2514]], "relaxed_in": "r²SCAN", "starting_structure": "a measured one from the Crystallography Open Database"}, "ground_state": {"method": "r²SCAN", "program": "dft", "energy_above_hull_meV_per_atom": 0, "magnetic_order": "none"}, "notes_on_the_results": {"notes": ["The bands are r²SCAN's, corrected by a fit to HSE06's own levels at 33 k-points. Near the edges the fit misses a point that is left out of it by about 6 meV, on average.", "The bands have a gap of 3.28 eV, against a gap of 2.62 eV in r²SCAN with spin–orbit coupling.", "Within 0.3 eV of their bottom, the conduction bands have minima at a point near k = (0.67, 0, 0) (6 valleys, with one spin) and at H (one valley, 0.10 eV higher). Here k is in the reciprocal axes of the conventional cell. Valleys with a barrier of under 15 meV between them count as one. Where the coupling parts the spins, a valley that is named for a point may lie beside it.", "The remaining notes are on the crystal's structure and ground state.", "The ground state's band edges weren't searched for again with spin–orbit coupling, so its gap with that may be too wide.", "Without spin–orbit coupling, a wide gap in r²SCAN of an oxide of Bi is typically within about 10% of the measured edge of absorption."], "on_the_method": {"known_error": "In our only tests with gaps over 1 eV in r²SCAN, on three oxides and TiCoSb, whose gaps reach 2.2 eV, it fell short of all 14 measured coefficients, typically by a third."}}, "run_times": {"this_property": ["r²SCAN+SOC single point with band energies, 5 runs (33 atoms, 3×3×3 k-mesh): from 28 s (bands at 3 k-points) to 3.0 min (bands at 38 k-points) on 16 vCPUs (AMD EPYC), summing to 6.8 min.", "Gaussian-process model of a hybrid's correction to the bands, 3 runs: 1 s each on 4 vCPUs (AMD EPYC), summing to 3 s.", "HSE06+SOC single point with band energies, 5 runs (33 atoms, 2×2×2 k-mesh, bands at 6 k-points, light settings): 4.4 to 5.8 min each on 32 vCPUs (AMD EPYC), summing to 27 min.", "BoltzTraP2, band interpolation and Boltzmann transport (33 atoms, 36 bands, 55 irreducible k-points): 6 s on 4 vCPUs (AMD EPYC).", "BoltzTraP2, band interpolation and search for valleys (33 atoms, 36 bands, 55 irreducible k-points): 3 s on 4 vCPUs (AMD EPYC).", "Together these used 16 vCPU-hours."]}}